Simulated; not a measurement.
{"formula": "SrPd2F8", "space_group": "C2/m", "property": "relaxed structure and formation energy", "method": {"name": "r²SCAN", "program": "dft", "known_error": "On oxides and halides in our tests, it missed measured formation enthalpies by 0.07 eV per atom and volumes by 1% on average. Its competing phases and elements may have used one too. Put on one zero, their energies agreed within 0.13 meV per atom in nine of ten, but about one magnetic run in fifty ended in another state."}, "notes": ["The hull is built from a list of measured and predicted phases of these elements, in the same method. Most of those were relaxed by a learned potential and then loosely by DFT, which in a few left the potential's cell as it was.", "In our tests the cohesive energies of 22 transition metals missed by 0.4 eV per atom on average, and a compound carries its elements' errors in proportion.", "A label such as F1 counts that element's sites, in the structure's order.", "The formation energy is relative to fcc Sr (ferromagnetic in r²SCAN, unlike the real metal; the moments lower that metal by about 8 meV per Sr atom), fcc Pd (ferromagnetic in r²SCAN, unlike the real metal; the moments lower that metal by about 10 meV per Pd atom) and F₂ molecules.", "Our list of phases has no other structure of this formula, so none was compared.", "Its gap is called direct or indirect in the zone of the magnetic cell, which is twice as large as the crystal's primitive cell and folds its bands.", "r²SCAN can choose the wrong magnetic order, or give one to a crystal that really has none."], "caution": "Some of these results are doubtful; see the notes after them.", "structure": {"cell": {"a": 9.781, "b": 7.66, "c": 4.47, "beta": 97.59}, "sites": [["Sr", "2a", 0, 0, 0], ["Pd", "4i", 0.3818, 0, 0.7285], ["F", "4i", 0.1836, 0, 0.696], ["F", "4i", 0.4097, 0, 0.2351], ["F", "8j", 0.1159, 0.2487, 0.2634]], "relaxed_in": "r²SCAN", "before_relaxation": {"source": "a calculated one from the Alexandria database", "space_group": "C2/m", "cell": {"a": 10.244, "b": 7.626, "c": 4.515, "beta": 92.81}, "sites": [["Sr", "2a", 0, 0, 0], ["Pd", "4i", 0.3863, 0, 0.7396], ["F", "4i", 0.1959, 0, 0.7204], ["F", "4i", 0.4129, 0, 0.2421], ["F", "8j", 0.1111, 0.2429, 0.2595]]}}, "values": {"formation_energy_eV_per_atom": -2.172, "energy_above_hull_meV_per_atom": 89, "cohesive_energy_eV_per_atom": 3.72, "band_gap_eV": 1.47, "gap_is_direct": false, "least_direct_gap_eV": 1.49, "density_g_per_cm3": 4.53, "volume_Å3_per_atom": 15.09, "magnetic_order": "antiferromagnetic", "kind_of_order_is_decided_in_this_method": true, "net_moment_μB_per_formula_unit": 0.0, "dimensions_of_bonding": 3, "is_polar": false, "nearest_neighbours_Å": {"Pd–F": 1.93, "Sr–F": 2.39}, "neighbours": {"Sr": "6 F (2 at 2.39 and 4 at 2.44 Å) [SrF₆ octahedron, angles 77 to 103°]", "Pd": "6 F at 1.93 to 2.26 Å", "F1": "1 Pd at 1.93 Å and 1 Sr at 2.39 Å", "F2": "3 Pd (1 at 2.02, 1 at 2.24 and 1 at 2.26 Å)", "F3": "1 Pd at 1.93 Å and 1 Sr at 2.44 Å"}, "shortest_distances_of_other_pairs_Å": {"Pd–Pd": 3.12}, "lowest_mixture_of_other_formulas": [{"formula": "SrPdF6", "space_group": "R-3", "share_of_atoms": 0.727, "formation_energy_eV_per_atom": -2.578, "structure_is_by_analogy": true}, {"formula": "PdF2", "space_group": "Pa-3", "share_of_atoms": 0.273, "formation_energy_eV_per_atom": -1.412, "structure_is_from": "the Materials Project"}], "energy_above_that_mixture_meV_per_atom": 89}, "notes_on_the_results": {"notes": ["DFT reaches this structure both by itself and after a learned potential has taken the relaxation's first steps. No distortion of lower symmetry was looked for, except any that an order of spins or orbitals brings, so the crystal may be unstable against one.", "Through its 6 F, Sr shares corners with 6 Pd. Through its 6 F, Pd shares edges with 2 Pd, and corners with 3 Sr and 2 Pd (Pd–F–Pd 166°).", "The PdF₂ in the mixture lies 2 meV per atom below its usual form, which is in space group P4_2/mnm (COD 2310524).", "Without a U, the gap in r²SCAN of a compound with moments on an open d shell can be several times too narrow."]}, "run_times": {"relaxation_and_ground_state": ["The learned potential PET-MAD, first guess at the structure, which DFT may not use (11 atoms): 12 s on 4 vCPUs (Intel Xeon).", "r²SCAN single point, 14 runs (11 atoms): from 9 s (120 k-points, light settings) to 21 s (120 k-points, spin-polarised, light settings) on 4 vCPUs (AMD EPYC), summing to 3.3 min.", "r²SCAN single point, 40 runs: from 7 s (22 atoms, 4×4×4 k-mesh, spin-polarised, light settings) to 21 s (22 atoms, 112 k-points, spin-polarised, light settings) on 16 vCPUs (AMD EPYC), summing to 8.5 min.", "r²SCAN relaxation, 12 runs: from 5 s (11 atoms, 60 k-points, spin-polarised, 2 steps) to 32 s (11 atoms, 252 k-points, spin-polarised, 9 steps) on 16 vCPUs (AMD EPYC), summing to 3.2 min.", "r²SCAN single point with band energies, 4 runs (22 atoms, 120 k-points, spin-polarised): from 22 s (bands at 7 k-points) to 53 s (bands at 118 k-points) on 16 vCPUs (AMD EPYC), summing to 2.5 min.", "Together these used 4.0 vCPU-hours."]}}